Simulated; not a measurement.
{"formula": "Ba2PdHfO6", "space_group": "Fm-3m", "property": "Seebeck coefficient against doping and temperature", "of": {"carriers": "electrons"}, "method": {"name": "Boltzmann equation at a constant relaxation time, on HSE06's bands with spin–orbit coupling, as our own script fitted them to its levels and r²SCAN's", "program": "The DFT code and BoltzTraP2 26.3.1", "known_error": "In our only tests with gaps over 1 eV in r²SCAN, on three oxides and TiCoSb, whose gaps reach 2.2 eV, it fell short of all 14 measured coefficients, typically by a third."}, "notes": ["BoltzTraP2 interpolated the bands from 205 k-points that symmetry leaves distinct, and misses further points near the edges by about 1 meV.", "Each mass is that of one parabolic band with as many electrons and the same conductivity or Seebeck coefficient.", "While one sign of carrier conducts, the coefficient depends on how the relaxation time changes with energy, and not on its length. The second set of values has scattering in proportion to the density of states, which in doped crystals missed measurements by more, nearly always falling short, and sometimes had the wrong sign.", "Doping only moves the Fermi level in the static crystal's bands, which is crude at 10²¹ per cm³. Phonon drag and polarons are left out, and whether the crystal can be so doped or so heated isn't calculated.", "The remaining notes are on the crystal's structure and ground state.", "In our tests on compounds of Rh, Ir, Pd, Pt or Au with oxygen or a halogen, the gap in r²SCAN was typically 30 to 50% narrower than HSE06's, which may itself be too wide."], "caution": "Some of these results are doubtful; see the notes after them.", "values": {"net_doping_per_cm3": [1e+18, 1e+19, 1e+20, 1e+21], "seebeck_coefficient_microvolt_per_K": {"300 K": [-657, -459, -264, -95], "600 K": [-735, -537, -339, -150], "900 K": [-775, -576, -378, -184]}, "seebeck_coefficient_with_scattering_by_density_of_states_microvolt_per_K": {"300 K": [-618, -420, -225, -73], "600 K": [-701, -503, -307, -126], "900 K": [-748, -549, -352, -162]}, "conductivity_over_relaxation_time_1e18_per_ohm_m_s": {"300 K": [0.058, 0.57, 5.7, 50], "600 K": [0.05, 0.5, 5.0, 46], "900 K": [0.045, 0.45, 4.5, 42]}, "fermi_level_above_the_conduction_band_bottom_eV": {"300 K": [-0.14, -0.08, -0.02, 0.08], "600 K": [-0.33, -0.21, -0.09, 0.06], "900 K": [-0.54, -0.36, -0.18, 0.03]}, "conductivity_mass_in_electron_masses": {"300 K": [0.49, 0.49, 0.5, 0.56], "600 K": [0.56, 0.56, 0.56, 0.61], "900 K": [0.62, 0.62, 0.63, 0.67]}, "seebeck_mass_in_electron_masses": {"300 K": [3.6, 3.6, 3.5, 3.4], "600 K": [3.2, 3.2, 3.2, 3.0], "900 K": [2.9, 2.9, 2.9, 2.8]}, "highest_power_factor_over_relaxation_time_1e10_W_per_m_K2_s": {"300 K": 53, "600 K": 100, "900 K": 140}, "doping_at_that_power_factor_per_cm3": {"300 K": 4e+20, "600 K": 8e+20, "900 K": 1e+21}, "seebeck_coefficient_at_that_power_factor_microvolt_per_K": {"300 K": -150, "600 K": -171, "900 K": -184}, "gap_of_these_bands_eV": 2.85}, "structure": {"cell": {"a": 8.168}, "sites": [["Ba", "8c", 0.25, 0.25, 0.25], ["Pd", "4a", 0, 0, 0], ["Hf", "4b", 0.5, 0.5, 0.5], ["O", "24e", 0.2469, 0, 0]], "relaxed_in": "r²SCAN", "starting_structure": "a calculated one from the Alexandria database"}, "ground_state": {"method": "r²SCAN", "program": "dft", "energy_above_hull_meV_per_atom": 25, "magnetic_order": "none"}, "notes_on_the_results": {"notes": ["The bands are r²SCAN's, corrected by a fit to HSE06's own levels at 43 k-points. Near the edges the fit misses a point that is left out of it by about 7 meV, on average.", "The bands have a gap of 2.85 eV, against a gap of 1.48 eV in r²SCAN with spin–orbit coupling.", "Within 0.3 eV of their bottom, the conduction bands have minima at X (one valley), at Γ (one valley, 0.01 eV higher) and at X (3 valleys, 0.08 eV higher). Near the valence band's top the fit misses one of HSE06's own levels by 29 meV. Valleys with a barrier of under 15 meV between them count as one.", "The highest power factor is sought among the dopings of 10¹⁷ to 10²¹ per cm³ that give the coefficient the carriers' own sign, and leave the Fermi level within 0.5 eV of the gap. At 900 K it is still rising at one of those limits."]}, "run_times": {"this_property": ["r²SCAN+SOC single point with band energies, 3 runs (10 atoms, 4×4×4 k-mesh): from 15 s (bands at 13 k-points) to 32 s (bands at 20 k-points) on 4 vCPUs (Intel Xeon), summing to 68 s.", "r²SCAN+SOC single point with band energies, 2 runs (10 atoms, 4×4×4 k-mesh): 19 s (bands at 82 k-points) and 24 s (bands at 122 k-points) on 16 vCPUs (Intel Xeon).", "Gaussian-process model of a hybrid's correction to the bands, 3 runs: 1 to 2 s each on 4 vCPUs (AMD EPYC), summing to 5 s.", "HSE06+SOC single point with band energies, 2 runs (10 atoms, 3×3×3 k-mesh, light settings): 53 s (bands at 17 k-points) and 91 s (bands at 22 k-points) on 16 vCPUs (Intel Xeon).", "BoltzTraP2, band interpolation and Boltzmann transport (10 atoms, 11 bands, 205 irreducible k-points): 7 s on 4 vCPUs (AMD EPYC).", "BoltzTraP2, band interpolation and search for valleys (10 atoms, 11 bands, 205 irreducible k-points): 4 s on 4 vCPUs (AMD EPYC).", "Together these used 55 vCPU-minutes."]}}